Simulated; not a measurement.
{"formula": "Ca6Sb3P", "space_group": "P2_1/c", "property": "band gap", "method": {"name": "HSE06, without phonons or spin–orbit coupling, but for the values that name the coupling", "program": "dft", "known_error": "In our tests on 150 semiconductors to which it gave 1 to 4 eV, HSE06 missed the measured gap by 0.3 eV on average, and was up to about 1 eV too narrow in ionic ones."}, "notes": ["The change that spin–orbit coupling makes to the gap is from HSE06 made self-consistent with it.", "In our tests on 16 gaps under 4 eV, HSE06 with the coupling was 0.2 eV narrower than measured on average, and it can be 1 eV narrower in an ionic crystal."], "structure": {"cell": {"a": 7.567, "b": 8.06, "c": 13.065, "beta": 124.88}, "sites": [["Ca", "4e", 0.1358, 0.1812, 0.4381], ["Ca", "4e", 0.2479, 0.7037, 0.4268], ["Ca", "4e", 0.3985, 0.0689, 0.2601], ["Sb", "2a", 0, 0, 0], ["Sb", "4e", 0.2233, 0.0739, 0.7468], ["P", "2d", 0.5, 0, 0.5]], "relaxed_in": "r²SCAN+rVV10", "starting_structure": "a calculated one from the Alexandria database"}, "values": {"band_gap_eV": 1.51, "gap_type": "direct", "valence_top_at": "Γ", "conduction_bottom_at": "Γ", "least_direct_gap_eV": 1.51, "band_gap_with_spin_orbit_eV": 1.44, "least_direct_gap_with_spin_orbit_eV": 1.44}, "ground_state": {"method": "r²SCAN+rVV10", "program": "dft", "energy_above_hull_meV_per_atom": 63, "band_gap_eV": 1.27, "band_gap_with_spin_orbit_eV": 1.21, "magnetic_order": "none"}, "run_times": {"this_property": ["HSE06 single point with band energies (20 atoms, 24 k-points, bands at 6 k-points): 26 s on 32 vCPUs (AMD EPYC).", "HSE06 single point (20 atoms, 8 k-points): 14 s on 16 vCPUs (AMD EPYC).", "HSE06+SOC single point (20 atoms, 8 k-points): 71 s on 32 vCPUs (AMD EPYC).", "Together these used 55 vCPU-minutes."]}}